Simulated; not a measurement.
{"material": "amorphous SiO₂/largely crystalline HfO₂ with an oxide layer of 75% Ti and 25% Dy", "family": "dipole layers between amorphous silica and largely crystalline hafnia", "design": {"dopant": "Dy", "codopant": "Ti", "share": 75}, "added_cations_1e14_per_cm2": {"Dy": 1.81, "Ti": 5.44}, "method": "Learned potentials made this structure. NEP89 quenched the two films, and PET-MAD relaxed them, and then, with every mass set to 25 u, melted the middle of the stack at 5000 K, held it at 3200 K for 4.5 ps, cooled it to 1400 K in 9 ps and then to 100 K, and relaxed it. r²SCAN in our DFT code at 500 eV (PAW, Γ point, dipole correction) then relaxed it for up to 12 steps, towards 0.12 eV/Å. Atoms tagged 0 stayed where the potentials put them, and those tagged 2 moved as one body. The undoped stacks' and crystalline oxides' values were calculated beforehand in our DFT code, with the same PAW files. A threshold shift is the vacuum step of a blank, which is the same stack with a layer of HfO₂, less this stack's. The learned potential is poor for open 4f shells, so it melted Y in place of Dy, and only the DFT relaxation tells the two apart. There Dy is trivalent, with its 4f electrons held in the core, so their levels are left out of the gap.", "check_against_measurements": "This method missed its check: for six elements, differences between mean shifts were 0.32 V off, where 0.25 was allowed and predicting no change gives 0.44. That supports a large change's direction, and not its size. The other quantities are unchecked. Measured with Dy alone, in other stacks: about −0.25 V from a 1 nm cap, of which an unknown share reached the interface (Van Elshocht et al., Journal of Vacuum Science and Technology B 27, 209, 2009). Measured with Ti alone, in other stacks: about +0.25 V for 1 nm of its oxide (Maeng et al., Applied Physics Letters 96, 082905, 2010).", "limits": "There is no silicon channel, gate metal or fixed charge, and the layer was put at the interface by hand. The potentials have no explicit long-range electrostatics. PET-MAD's energies favour large dipoles more than r²SCAN's do, so it probably exaggerates differences between layers. The slab's free faces can set its gap. The melt's height is fixed by an assumed volume for each oxide, which the added thickness mostly repeats.", "note": "This is one small glass. Its step scatters from glass to glass by 0.6 to 1.2 V, depending on the layer, so only the mean of many is a prediction. A state's shares are as our DFT code divides it among the atoms, and another division would give other shares.", "caution": "Some of these results are doubtful; see the notes after them.", "zero_of_the_shifts": "The blank only adds HfO₂ to HfO₂, which should shift nothing, yet its vacuum step lies 0.26 ± 0.05 V from that of the stack with no layer, for an unknown cause. So the zero of these shifts is unsure by about that much, and those from the blank were mostly more negative than the measured ones. This layer's mean shift is negative from the blank and positive from the stack with no layer, so the calculation doesn't show which way it moves a threshold.", "threshold_shift_of_all_cells_V": {"mean": -0.011, "standard_error": 0.064, "cells": 127, "mean_from_the_stack_with_no_layer": 0.257}, "r2SCAN": {"vacuum_step_hafnia_less_silica_eV": -1.658, "slab_gap_eV": 2.527, "highest_filled_state_shares": {"Si": 0.04, "O": 0.95, "Hf": 0.0, "Ti": 0.0, "Dy": 0.01}, "lowest_empty_state_shares": {"Si": 0.01, "O": 0.22, "Hf": 0.02, "Ti": 0.75, "Dy": 0.0}, "threshold_shift_V": -0.126, "largest_force_left_eV_per_angstrom": 0.114, "dopants": {"Dy": {"effective_coordination_number": 4.37, "oxygen_bond_angstrom": 2.177, "share_of_its_oxygens_on_Si": 0.3, "share_of_its_oxygens_on_Hf": 0.5}, "Ti": {"effective_coordination_number": 4.06, "oxygen_bond_angstrom": 1.845, "share_of_its_oxygens_on_Si": 0.29, "share_of_its_oxygens_on_Hf": 0.67}}, "Si_O_Si_bridges": 39, "oxygens_on_one_Si": 18, "O_O_bonds": 0}, "structure_from_the_learned_potentials": {"cell_angstrom": [10.5, 10.5, 29.0], "elements": "Si Si Si O O Si O Si O O O O O Si O Si O Si O O O Si O O Si O O O O O Si Si Si O Si Si O Si O O O O Si O Si O O O O O Si Si O O O Si Si O O O Si O O Si O O O O O O O O O O Hf O Hf Hf Hf O O Hf O O O O O O Hf Hf O Hf Hf O O Hf Hf O O Hf Hf Hf O O O Hf O Hf O Hf Hf O O O O O Hf O O Hf O O O O O O O O O O Hf O O O O O Hf O O Hf O O O Hf Ti O O O O O O Ti Dy Ti Dy Ti O O O O O Ti O Ti O O O", "tags": "01111111100001010101110111110010001100111110011111000000000100001001011121112222112112211221212212122121211122121112112211112121121122212122222111111111111111111111111", "positions_angstrom": [[6.223, 4.49, 6.593], [5.216, 4.349, 9.246], [8.481, 2.78, 10.844], [2.672, 6.878, 13.344], [6.556, 5.839, 12.964], [2.415, 4.796, 9.713], [3.687, 4.69, 8.719], [7.794, 5.708, 11.868], [9.115, 5.903, 12.778], [4.187, 0.811, 5.943], [7.568, 8.087, 6.044], [6.368, 3.982, 8.121], [7.666, 4.291, 5.845], [4.75, 10.43, 18.728], [9.73, 7.758, 7.526], [4.595, 3.27, 12.057], [4.166, 2.169, 8.137], [7.207, 9.642, 12.672], [9.373, 4.705, 7.78], [8.61, 2.006, 12.318], [3.468, 2.093, 12.243], [2.169, 1.974, 11.229], [4.89, 8.663, 6.398], [0.966, 6.068, 20.014], [6.423, 7.004, 14.099], [5.681, 5.723, 9.864], [7.663, 6.905, 10.768], [7.065, 10.014, 11.09], [3.679, 10.112, 8.236], [10.27, 10.38, 7.253], [7.404, 0.089, 9.508], [9.988, 9.17, 8.267], [6.169, 7.696, 6.853], [6.127, 0.39, 8.418], [6.238, 7.211, 9.952], [2.69, 5.552, 12.432], [9.416, 6.224, 5.496], [9.2, 7.764, 5.991], [9.854, 3.288, 10.164], [2.204, 3.351, 10.432], [6.486, 0.358, 13.62], [7.732, 4.188, 11.209], [1.344, 9.736, 10.346], [8.571, 9.499, 8.944], [10.389, 3.931, 8.792], [2.383, 8.89, 11.174], [7.908, 1.63, 9.848], [5.107, 3.347, 10.525], [0.022, 9.966, 11.271], [5.204, 8.055, 10.771], [9.216, 4.729, 6.15], [3.746, 9.859, 6.616], [6.428, 7.874, 8.477], [5.076, 3.48, 5.988], [2.205, 9.547, 6.076], [0.645, 10.102, 5.92], [0.906, 2.618, 6.25], [0.977, 9.071, 8.887], [0.717, 1.18, 5.448], [4.017, 4.652, 12.643], [3.995, 2.358, 6.517], [5.842, 6.102, 6.555], [2.51, 2.918, 6.124], [4.596, 0.791, 8.899], [4.572, 0.679, 10.47], [0.59, 2.769, 7.87], [10.373, 3.712, 5.574], [1.911, 0.792, 10.186], [10.183, 8.895, 5.225], [3.359, 0.602, 18.223], [5.856, 2.94, 13.03], [2.63, 5.907, 10.863], [9.834, 4.704, 21.953], [8.36, 4.579, 16.258], [6.473, 2.232, 19.639], [2.995, 3.308, 17.93], [1.084, 0.569, 22.246], [6.333, 8.478, 23.343], [2.829, 3.231, 23.345], [6.333, 9.951, 21.954], [3.267, 9.631, 13.93], [7.855, 5.06, 18.155], [6.333, 1.979, 21.76], [1.927, 0.593, 16.146], [8.172, 9.93, 16.278], [4.581, 1.934, 23.718], [1.083, 1.939, 23.718], [4.821, 0.661, 20.176], [4.578, 7.353, 16.898], [9.833, 3.233, 23.346], [2.834, 9.954, 21.96], [9.828, 7.388, 19.545], [6.33, 3.23, 23.345], [4.85, 5.89, 20.074], [1.083, 7.187, 23.719], [9.836, 8.482, 23.347], [9.47, 2.77, 16.144], [2.834, 1.982, 21.76], [4.941, 8.804, 18.762], [4.583, 0.567, 22.245], [4.581, 5.816, 22.239], [6.547, 0.307, 16.065], [6.336, 7.228, 21.756], [4.471, 3.18, 19.974], [8.079, 1.935, 23.716], [10.352, 0.087, 13.134], [9.802, 1.377, 17.659], [2.688, 2.048, 19.65], [8.084, 7.184, 23.712], [1.082, 5.821, 22.242], [6.428, 7.533, 19.723], [1.079, 4.381, 23.772], [0.451, 3.799, 16.91], [6.264, 8.428, 13.234], [0.535, 6.676, 15.217], [4.582, 4.376, 23.766], [9.312, 5.813, 14.755], [1.069, 0.835, 20.095], [9.839, 1.984, 21.762], [2.834, 8.48, 23.345], [6.098, 3.852, 18.229], [10.246, 1.439, 14.753], [6.045, 0.785, 18.058], [3.332, 5.857, 17.763], [8.081, 4.377, 23.768], [8.335, 3.315, 19.118], [9.836, 9.954, 21.958], [8.059, 0.998, 20.126], [0.12, 8.652, 18.332], [6.332, 4.701, 21.953], [9.85, 1.914, 19.618], [2.313, 3.085, 14.973], [4.584, 7.182, 23.712], [2.832, 7.231, 21.758], [9.844, 7.233, 21.759], [7.779, 7.053, 14.974], [8.082, 5.816, 22.241], [9.846, 3.851, 14.361], [2.83, 4.704, 21.957], [8.083, 0.566, 22.245], [4.585, 9.624, 23.77], [8.082, 9.626, 23.771], [1.085, 9.63, 23.775], [1.241, 4.953, 18.336], [0.951, 3.153, 13.795], [8.059, 8.496, 19.552], [9.783, 5.893, 18.118], [5.147, 9.314, 16.207], [6.237, 6.523, 17.885], [8.674, 9.608, 13.24], [2.776, 8.25, 16.16], [3.446, 10.043, 15.581], [10.324, 9.941, 16.689], [4.529, 4.65, 18.812], [4.234, 9.526, 11.806], [7.242, 2.052, 13.584], [1.01, 3.324, 19.551], [7.468, 2.099, 15.404], [0.617, 9.248, 14.417], [1.428, 4.601, 12.862], [5.179, 6.773, 15.124], [2.899, 2.131, 16.385], [0.986, 1.83, 12.401], [1.776, 7.824, 14.608], [4.383, 1.279, 15.736], [7.917, 6.001, 20.023], [1.001, 5.089, 9.032]]}, "structure_after_r2SCAN": {"cell_angstrom": [10.5, 10.5, 29.0], "elements": "Si Si Si O O Si O Si O O O O O Si O Si O Si O O O Si O O Si O O O O O Si Si Si O Si Si O Si O O O O Si O Si O O O O O Si Si O O O Si Si O O O Si O O Si O O O O O O O O O O Hf O Hf Hf Hf O O Hf O O O O O O Hf Hf O Hf Hf O O Hf Hf O O Hf Hf Hf O O O Hf O Hf O Hf Hf O O O O O Hf O O Hf O O O O O O O O O O Hf O O O O O Hf O O Hf O O O Hf Ti O O O O O O Ti Dy Ti Dy Ti O O O O O Ti O Ti O O O", "tags": "01111111100001010101110111110010001100111110011111000000000100001001011121112222112112211221212212122121211122121112112211112121121122212122222111111111111111111111111", "positions_angstrom": [[6.223, 4.49, 6.593], [5.222, 4.358, 9.223], [8.53, 2.771, 10.807], [2.909, 7.038, 13.201], [6.709, 5.89, 12.907], [2.441, 4.854, 9.635], [3.72, 4.723, 8.65], [7.91, 5.719, 11.788], [9.272, 5.93, 12.623], [4.187, 0.811, 5.943], [7.568, 8.087, 6.044], [6.368, 3.982, 8.121], [7.666, 4.291, 5.845], [5.04, 10.642, 18.571], [9.73, 7.758, 7.526], [4.655, 3.333, 12.007], [4.166, 2.169, 8.137], [7.32, 9.716, 12.63], [9.373, 4.705, 7.78], [8.706, 1.989, 12.274], [3.502, 2.192, 12.212], [2.253, 2.029, 11.139], [4.89, 8.663, 6.398], [1.243, 6.284, 19.813], [6.601, 7.08, 14.014], [5.702, 5.699, 9.892], [7.751, 6.878, 10.658], [7.071, 10.071, 11.063], [3.679, 10.112, 8.236], [10.27, 10.38, 7.253], [7.418, 0.107, 9.479], [9.988, 9.17, 8.267], [6.169, 7.696, 6.853], [6.127, 0.39, 8.418], [6.287, 7.176, 9.931], [2.831, 5.692, 12.317], [9.416, 6.224, 5.496], [9.2, 7.764, 5.991], [9.913, 3.286, 10.174], [2.281, 3.416, 10.369], [6.687, 0.451, 13.621], [7.78, 4.166, 11.208], [1.377, 9.814, 10.293], [8.571, 9.499, 8.944], [10.389, 3.931, 8.792], [2.404, 8.995, 11.164], [7.94, 1.649, 9.802], [5.158, 3.323, 10.474], [0.054, 10.101, 11.19], [5.287, 8.009, 10.793], [9.216, 4.729, 6.15], [3.746, 9.859, 6.616], [6.428, 7.874, 8.477], [5.076, 3.48, 5.988], [2.205, 9.547, 6.076], [0.645, 10.102, 5.92], [0.906, 2.618, 6.25], [0.977, 9.071, 8.887], [0.717, 1.18, 5.448], [4.14, 4.765, 12.519], [3.995, 2.358, 6.517], [5.842, 6.102, 6.555], [2.51, 2.918, 6.124], [4.596, 0.791, 8.899], [4.566, 0.692, 10.47], [0.59, 2.769, 7.87], [10.373, 3.712, 5.574], [1.956, 0.862, 10.086], [10.183, 8.895, 5.225], [3.643, 0.773, 18.056], [5.889, 2.992, 13.008], [2.688, 6.001, 10.746], [10.14, 4.966, 21.757], [8.58, 4.75, 16.084], [6.78, 2.446, 19.441], [3.284, 3.463, 17.723], [1.391, 0.832, 22.05], [6.64, 8.74, 23.147], [3.136, 3.493, 23.15], [6.64, 10.214, 21.758], [3.456, 9.731, 13.839], [8.132, 5.307, 17.964], [6.639, 2.241, 21.565], [2.199, 0.758, 16.0], [8.466, 10.059, 16.152], [4.888, 2.197, 23.522], [1.39, 2.202, 23.522], [5.126, 0.925, 19.987], [4.794, 7.517, 16.79], [10.14, 3.495, 23.15], [3.141, 10.216, 21.764], [10.142, 7.627, 19.351], [6.637, 3.492, 23.149], [5.152, 6.135, 19.882], [1.39, 7.45, 23.523], [10.143, 8.744, 23.151], [9.675, 2.927, 16.045], [3.14, 2.244, 21.564], [5.225, 9.024, 18.646], [4.889, 0.83, 22.049], [4.887, 6.078, 22.043], [6.826, 0.387, 15.926], [6.643, 7.49, 21.56], [4.741, 3.419, 19.818], [8.386, 2.197, 23.521], [10.409, 0.226, 13.044], [10.127, 1.544, 17.516], [2.978, 2.257, 19.453], [8.391, 7.447, 23.516], [1.389, 6.083, 22.047], [6.746, 7.774, 19.531], [1.386, 4.644, 23.576], [0.652, 4.014, 16.737], [6.375, 8.509, 13.185], [0.754, 6.843, 15.024], [4.888, 4.638, 23.571], [9.54, 5.93, 14.589], [1.373, 1.075, 19.91], [10.146, 2.246, 21.566], [3.14, 8.742, 23.149], [6.382, 4.083, 18.092], [10.43, 1.551, 14.69], [6.332, 0.975, 17.885], [3.555, 6.034, 17.624], [8.388, 4.639, 23.572], [8.653, 3.525, 18.835], [10.142, 10.216, 21.763], [8.357, 1.26, 19.941], [0.479, 8.885, 18.186], [6.639, 4.964, 21.757], [10.165, 2.165, 19.429], [2.532, 3.23, 14.819], [4.891, 7.445, 23.516], [3.138, 7.493, 21.563], [10.15, 7.496, 21.564], [7.999, 7.161, 14.817], [8.388, 6.078, 22.045], [10.025, 3.943, 14.225], [3.136, 4.966, 21.761], [8.389, 0.828, 22.05], [4.892, 9.887, 23.574], [8.388, 9.888, 23.575], [1.392, 9.892, 23.58], [1.494, 5.182, 18.126], [1.138, 3.27, 13.668], [8.37, 8.734, 19.349], [10.049, 6.164, 17.895], [5.39, 9.445, 16.085], [6.525, 6.762, 17.7], [8.802, 9.623, 13.146], [2.983, 8.41, 16.038], [3.688, 10.184, 15.471], [10.63, 10.14, 16.519], [4.801, 4.853, 18.672], [4.312, 9.504, 11.764], [7.345, 2.191, 13.532], [1.308, 3.553, 19.346], [7.657, 2.24, 15.322], [0.82, 9.423, 14.274], [1.563, 4.776, 12.793], [5.372, 6.862, 15.052], [3.191, 2.292, 16.196], [1.059, 1.928, 12.3], [1.998, 8.008, 14.457], [4.653, 1.417, 15.561], [8.218, 6.231, 19.836], [1.0, 5.103, 8.999]]}, "notes_on_the_results": {"known_limit": "Where our DFT code holds a lanthanide's 4f shell in the core, it uses pslibrary's PAW files with an added f projector. That projector was set by agreement with VASP, so a repeat in VASP isn't wholly independent. "}, "run_times": ["melt and quench of 2 cells with the learned potential PET-MAD, 64 runs (167 atoms): 2,048 to 5,146 s each on 4 vCPUs (AMD EPYC, Intel Xeon).", "r²SCAN relaxation in our DFT code, 127 runs (167 atoms): 100 to 1,174 s each on 16 vCPUs (AMD EPYC, Intel Xeon).", "HSE06 single point in our DFT code, 4 runs (167 atoms): 507 to 1,115 s each on 16 vCPUs (AMD EPYC, Intel Xeon)."]}